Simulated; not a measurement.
{"formula": "La2Pt3GaSn4", "space_group": "P-4m2", "property": "relaxed structure and formation energy", "method": {"name": "r²SCAN", "program": "our DFT code", "known_error": "On alloys and other crystals with few anions or none in our tests, it missed measured formation enthalpies by 0.05 eV per atom and volumes by 1.5% on average. Its competing phases and elements may have used any of our builds. Put on one zero, their energies agreed within 0.13 meV per atom in nine of ten, but about one magnetic run in fifty ended in another state."}, "notes": ["A learned potential took the relaxation's first steps, and DFT finished it. No distortion of lower symmetry was looked for, except any that an order of spins or orbitals brings, so the crystal may be unstable against one.", "The values with spin–orbit coupling rest on a further run, with no atom moved. All the others leave it out. In our tests on six compounds, our DFT code and VASP differed by 0.01 eV per atom on average in the coupling's effect on the formation energy.", "The hull is built from a list of measured and predicted phases of these elements, in the same method. Most of those were relaxed by a learned potential and then loosely by DFT, which in a few left the potential's cell as it was.", "In our tests the cohesive energies of 22 transition metals missed by 0.4 eV per atom on average, and a compound carries its elements' errors in proportion.", "The states at the Fermi level are averaged over about 0.1 eV.", "A label such as Pt1 counts that element's sites, in the structure's order.", "The formation energy is relative to double hcp La, fcc Pt, α-Ga and grey Sn.", "Our list of phases has no other structure of this formula, so none was compared.", "r²SCAN puts grey tin, the reference for Sn, about 0.1 eV per atom too far below white tin, the metal (against the real difference in Mehl et al., arXiv:2010.07168). So a metal's formation energy can be about 0.1 eV too high for each Sn atom, as our fit to measured intermetallics also finds, with a wide scatter. That changes its energy above the hull only where elemental Sn is a competing phase."], "values": {"formation_energy_eV_per_atom": -0.884, "energy_above_hull_meV_per_atom": 48, "cohesive_energy_eV_per_atom": 4.96, "band_gap_eV": 0.0, "states_at_fermi_level_per_eV_per_atom": 0.35, "unenhanced_sommerfeld_coefficient_mJ_per_K2_per_mol_of_atoms": 0.83, "density_g_per_cm3": 10.17, "volume_Å3_per_atom": 22.99, "magnetic_order": "none", "formation_energy_with_spin_orbit_eV_per_atom": -0.867, "band_gap_with_spin_orbit_eV": 0.0, "states_at_fermi_level_with_spin_orbit_per_eV_per_atom": 0.36, "dimensions_of_bonding": 3, "is_polar": false, "nearest_neighbours_Å": {"Pt–Sn": 2.6, "Ga–Sn": 2.72, "La–Sn": 3.48}, "neighbours": {"La": "8 Sn (4 at 3.48 and 4 at 3.60 Å), 6 Pt (2 at 3.49 and 4 at 3.56 Å) and 2 Ga at 3.49 Å [1 more Sn at 4.05 Å]", "Pt1": "4 Sn at 2.72 Å, 4 Ga at 3.27 Å and 4 La at 3.49 Å", "Pt2": "5 Sn (1 at 2.60 and 4 at 2.67 Å) and 4 La at 3.56 Å", "Ga": "4 Sn at 2.72 Å, 4 Pt at 3.27 Å and 4 La at 3.49 Å", "Sn1 and Sn2": "4 Pt at 2.67 Å, 4 Sn at 3.27 Å and 4 La at 3.60 Å [distorted cuboctahedron]", "Sn3": "3 Pt (1 at 2.60 and 2 at 2.72 Å), 2 Ga at 2.72 Å and 4 La at 3.48 Å [1 more La at 4.05 Å]"}, "lowest_mixture_of_other_formulas": [{"formula": "La3Pt4Sn6", "space_group": "P2_1/m", "share_of_atoms": 0.78, "formation_energy_eV_per_atom": -0.992, "structure_is_by_analogy": true}, {"formula": "LaPt3Ga5", "space_group": "Pnma", "share_of_atoms": 0.18, "formation_energy_eV_per_atom": -0.878, "structure_is_by_analogy": true}, {"formula": "Sn", "share_of_atoms": 0.04}], "energy_above_that_mixture_meV_per_atom": 48}, "structure": {"cell": {"a": 4.625, "c": 10.749}, "sites": [["La", "2g", 0, 0.5, 0.2436], ["Pt", "1a", 0, 0, 0], ["Pt", "2g", 0, 0.5, 0.6249], ["Ga", "1b", 0.5, 0.5, 0], ["Sn", "1c", 0.5, 0.5, 0.5], ["Sn", "1d", 0, 0, 0.5], ["Sn", "2g", 0, 0.5, 0.867]], "relaxed_in": "r²SCAN", "before_relaxation": {"source": "a calculated one from the Alexandria database", "space_group": "P-4m2", "cell": {"a": 4.609, "c": 11.016}, "sites": [["La", "2g", 0, 0.5, 0.2451], ["Pt", "1a", 0, 0, 0], ["Pt", "2g", 0, 0.5, 0.6281], ["Ga", "1b", 0.5, 0.5, 0], ["Sn", "1c", 0.5, 0.5, 0.5], ["Sn", "1d", 0, 0, 0.5], ["Sn", "2g", 0, 0.5, 0.8652]]}}, "notes_on_the_results": {"notes": ["No lower state came from starting with parallel or opposed spins."]}, "run_times": {"relaxation_and_ground_state": ["The learned potential PET-MAD, first guess at the structure, which DFT may not use (10 atoms): 15 s on 4 vCPUs (AMD EPYC).", "Our DFT code, r²SCAN single point, 7 runs (10 atoms): from 12 s (144 k-points, light settings) to 30 s (144 k-points, spin-polarised, light settings) on 4 vCPUs (AMD EPYC), summing to 2.6 min.", "Our DFT code, r²SCAN single point, 4 runs (20 atoms, 72 k-points, spin-polarised, light settings): 17 to 27 s each on 16 vCPUs (AMD EPYC), summing to 93 s.", "Our DFT code, r²SCAN relaxation (10 atoms, 192 k-points, 5 steps): 14 s on 16 vCPUs (AMD EPYC).", "Our DFT code, r²SCAN single point with band energies (10 atoms, 196 k-points, bands at 111 k-points): 20 s on 16 vCPUs (AMD EPYC).", "Our DFT code, r²SCAN single point with density of states (10 atoms, 147 k-points, 1,176-point k-mesh for the density of states): 18 s on 16 vCPUs (AMD EPYC).", "Our DFT code, r²SCAN+SOC single point with density of states (10 atoms, 147 k-points, 1,176-point k-mesh for the density of states): 53 s on 16 vCPUs (AMD EPYC).", "Together these used 64 vCPU-minutes."]}}